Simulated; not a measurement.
{"formula": "CsCl2", "space_group": "I4/mmm", "property": "refractive index and optical absorption", "method": {"name": "r²SCAN+rVV10 by independent particles, moved to HSE06's gap, without excitons, local fields, phonons or spin–orbit coupling", "program": "dft", "known_error": "In our tests on 54 crystals with direct gaps over 1.2 eV, it missed the refractive index measured below the gap by 3% on average, while Abbe numbers were about a quarter too high, and absorption near the edge was often only half the measured."}, "notes": ["Local fields, which are strong in a molecule or a molecular ion, would lower the index most along its bonds, and can halve the birefringence.", "The onsets share the error of HSE06's gap. In our tests on 150 semiconductors to which it gave 1 to 4 eV, HSE06 missed the measured gap by 0.3 eV on average, and was up to about 1 eV too narrow in ionic ones.", "Coordinates of k are in the reciprocal axes of the conventional cell.", "The remaining notes are on the crystal's structure and ground state.", "The gap of a halide in r²SCAN+rVV10 is typically 25 to 35% too narrow, by our tests."], "values": {"refractive_index_at_long_wavelengths": 1.87, "electronic_permittivity": 3.66, "refractive_index_at_589_nm": 2.01, "refractive_index_at_589_nm_by_polarisation": {"across c": 1.58, "along c": 2.88}, "birefringence_at_long_wavelengths": 0.896, "birefringence_at_589_nm": 1.294, "abbe_number": 6.2, "onset_of_direct_absorption_at_1_per_μm_eV": 3.23, "onset_above_band_gap_eV": 0.0, "onset_of_direct_absorption_at_10_per_μm_eV": 3.25, "direct_absorption_at_589_nm_per_μm": 0, "efficiency_of_an_ideal_solar_cell_0.5_μm_thick_by_direct_absorption_percent": 2.7}, "structure": {"cell": {"a": 4.676, "c": 20.339}, "sites": [["Cs", "4e", 0, 0, 0.1449], ["Cl", "4e", 0, 0, 0.3125], ["Cl", "4e", 0, 0, 0.4461]], "relaxed_in": "r²SCAN+rVV10", "starting_structure": "a calculated one, made by putting other elements into a structure from the Materials Project or the Crystallography Open Database and relaxing it with the learned potential PET-OMat"}, "ground_state": {"method": "r²SCAN+rVV10", "program": "dft", "energy_above_hull_meV_per_atom": 28, "magnetic_order": "none"}, "notes_on_the_results": {"notes": ["Every transition is moved up by 0.68 eV, which makes the least direct gap 3.23 eV, as in HSE06. That is also its band gap.", "The transition across r²SCAN+rVV10's least direct gap, at the zone-boundary point k = (0, 0, 1), is allowed: its Kane energy 2|p|²/m is 3.60 eV, as a mean over polarisations (0.00 across c and 11 along c).", "Some polarisation reaches 1 per μm at 3.23 eV, and at 3.47 eV all of them do, a spread of 0.24 eV. By axis, it is first reached at 3.47 eV across c and 3.23 eV along c.", "Up to 10 eV, the mean ε₂, smoothed by 0.1 eV, has peaks of 18 at 3.5 eV and 2.0 at 8.3 eV.", "The mean indices, the absorption, its onsets and the efficiency are from n and k averaged over the three principal polarisations, whose permittivities are the eigenvalues of the complex tensor. The electronic permittivity is the mean of those eigenvalues in the static limit, and so needn't be the mean index squared.", "At photon energies where a polarisation has a negative ε₁ and an ε₂ under 0.05, it reflects light and hardly absorbs it, so its k counts as zero in the absorption, the onsets and the efficiency."]}, "run_times": {"this_property": ["HSE06 single point with band energies (6 atoms, 75 k-points, bands at 5 k-points): 12 s on 16 vCPUs (Intel Xeon).", "r²SCAN+rVV10 single point with independent-particle optics (6 atoms, 72 k-points, 62 bands, k·p interpolation between the k-points): 14 s on 4 vCPUs (Intel Xeon).", "r²SCAN+rVV10 single point with independent-particle optics (6 atoms, 72 k-points, 1 k-point for the optics, 16 empty bands): 11 s on 4 vCPUs (Intel Xeon).", "Together these used 4.9 vCPU-minutes."]}}